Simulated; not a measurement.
{"formula": "Nb2CoPd", "space_group": "P4/mmm", "property": "magnetic moments under pressure", "method": {"name": "r²SCAN, from cells of slightly less and more volume with the shape and atoms relaxed, at 0 K", "program": "dft", "known_error": "In our tests of r²SCAN on three strongly magnetic metals, the net moment's fall with pressure was within 12% of the measured one in two of them, but three times too small in YFe₂, and in 29 crystals whose d ln m/d ln V was 1 or more, another meta-GGA found no magnetic order in half, and typically differed by a factor of two in the rest."}, "notes": ["The remaining notes are on the crystal's structure and ground state.", "r²SCAN puts the magnetic metals Cr, Fe and Co too low in energy beside many of their compounds, so one that has been made can seem unstable, most of all where that element is among its competing phases.", "r²SCAN can give a metal moments that are too large, or that the real one lacks, and can choose the wrong order."], "structure": {"cell": {"a": 2.815, "c": 7.69}, "sites": [["Nb", "2g", 0, 0, 0.2301], ["Co", "1c", 0.5, 0.5, 0], ["Pd", "1d", 0.5, 0.5, 0.5]], "relaxed_in": "r²SCAN", "starting_structure": "a calculated one from the Alexandria database"}, "values": {"log_moment_slope_with_log_volume": 1.46, "hydrostatic_bulk_modulus_GPa": 191}, "ground_state": {"method": "r²SCAN", "program": "dft", "energy_above_hull_meV_per_atom": 35, "magnetic_order": "antiferromagnetic"}, "notes_on_the_results": {"notes": ["With 2% less and more volume (steps of 0.02 in ln V), and the shape and atoms relaxed, in the same magnetic order, the pressure changes by +3.98 and −3.64 GPa, which is a bulk modulus of 191 GPa. Each 1% of volume changes a by 0.37% and c by 0.25%.", "The integral of the spin density's size, which is 0.44 μB per atom, changes by −2.97% when squeezed and by +2.87% when stretched, so d ln m/d ln V is 1.46."]}, "run_times": {"this_property": ["r²SCAN relaxation in a fixed cell, 7 runs (8 atoms, 810 k-points, spin-polarised): from 18 s (2 steps) to 46 s (3 steps) on 16 vCPUs (Intel Xeon), summing to 3.0 min."]}}